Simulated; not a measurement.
{"step": "CHCHCHC* → CHCHC* + CH*", "face": "TiSi(210)", "about": "Part of a network of reactions for the thermal atomic layer deposition of TiSi on itself. The slab was cut from the crystal at rev-vdW-DF2's lattice (a = 6.520, b = 3.632, c = 4.994 Å), and is 8.2 Å thick, with its lowest 56% of atoms held and Si outermost. In rev-vdW-DF2 it had the lowest surface energy of 38 endings of 9 low-index faces that aren't polar, each in its smallest cell, at chemical potentials midway between those of the film's equilibria with its two neighbouring solids. In rev-vdW-DF2's tests of this slab with Cl, CO and an adatom, a finer k-mesh than the energies' moved an energy of adsorption by up to 0.005 eV (0.3%), a wider cell (where the site was the same) by 0.006 eV (0.4%), and more held layers by 0.03 eV (1.6%), where the percentages are of those energies' mean size.", "method": "Plane-wave PAW DFT in our DFT code. rev-vdW-DF2 made the structures and vibrations, from starts that learned potentials proposed, and r²SCAN+rVV10, optB88-vdW and RPBE are single points on those structures. optB88-vdW is close kin to rev-vdW-DF2, so their agreement shows little, and RPBE has no dispersion, so it binds large fragments too weakly. A star marks what is adsorbed. Each fragment is alone in its cell on a clean face, where a film that grows is crowded and rough. Energies are electronic, with no zero-point energy unless they say so. The slab is Ti32Si32, with its lowest 36 atoms held, in a cell of 0.97 nm² by 25 Å, with a dipole correction. Its k-mesh is 2×2 shifted for structures and 3×3 shifted for energies, which are extrapolated from a Gaussian smearing of 0.2 eV. Each energy had a search for lower electronic states. rev-vdW-DF2's also tested for a magnet, and the other methods have spin only where it found one. Wavenumbers are with the slab held still, so by the reduced mass the stretch of a bond to one of its atoms is too low, by up to about half where that atom is much the lighter. Reactants and products are each at their lowest found, and apart, from runs that aren't among those timed here. Atoms count as bonded within 1.22 times the sum of their covalent radii plus 0.1 Å, and hollows of different stacking aren't told apart.", "search": "The learned potential PET-MAD began 18 scans and 40 guesses with the bonds half made, and refined the lowest, which it also tried at 24 other places. Another learned potential climbed from 32 copies of the lowest tops. DFT tried 3 of the lowest paths, and a lower one may exist. Moves between sites and conformers are taken to be faster than the step. One calculator jumped between all these structures, which is the likely cause of any warning on its trajectory's energy.", "known_errors": ["Against 15 barriers of small molecules on Ru, Rh, Ir and NiAl, derived from measurements (three are those of functionals that match molecular beams, one of them RPBE), the mean absolute error was 0.41 eV (46% of the mean size) in rev-vdW-DF2, 0.50 (55%) in r²SCAN+rVV10, 0.35 (39%) in optB88-vdW and 0.16 (18%) in RPBE. On average rev-vdW-DF2 put the 7 from the gas 0.56 eV (77%) too low, the 5 splittings on the surface 0.29 eV (31%) too low and the 3 recombinations 0.28 eV (22%) too high. In rev-vdW-DF2, 29 differences between them of over 0.2 eV (0.87 on average) were 58% off, and 86% had the right sign. So rev-vdW-DF2 missed our pass mark (0.2 eV and 25%, with differences under 50% off and 85% right in sign). RPBE met it. Trends between faces are barely tested. No measured case had a halogen, a precursor or a large ligand, or was on Mo or a silicide.", "A random 162 steps were searched again on PET-MAD alone, about three times as hard and from another seed. In rev-vdW-DF2 its top was over 0.1 eV lower (about 14% of a typical barrier) in 24, and that much higher in 11. Only 10 of the lower ones were converged saddles that lead to the products, and those were at most 0.5 eV lower.", "As a test of the program alone, VASP made r²SCAN+rVV10 single points on the same structures for 1099 steps of smaller fragments without spin. Its barriers differed from our DFT code's by a mean 0.004 eV (0.6% of their mean size), and by at most 0.03."], "outcome": "The top is a saddle that was converged on DFT's forces, with a negative curvature along its mode. DFT relaxations from its two sides gave the structures before and after it. Those could stop at 0.05 eV/Å, so either may be a shelf and no true minimum.", "top_above_the_reactants_eV": {"rev-vdW-DF2": 1.67, "r²SCAN+rVV10": 1.78, "optB88-vdW": 1.62, "RPBE": 1.73, "range": "0.16 eV, 9% of their mean size (0.16 eV without RPBE)"}, "reaction_energy_eV": {"rev-vdW-DF2": 0.58, "r²SCAN+rVV10": 0.54, "optB88-vdW": 0.54, "RPBE": 0.61, "range": "0.07 eV, 12% of their mean size (0.04 eV without RPBE)", "signs": "agree"}, "rates": {"about": "By transition-state theory, at kT/h over the highest in free energy of the top and the two sides, with no tunnelling, diffusion or count of equivalent paths. Where two fragments meet, a constant is per site, and is to be multiplied by both coverages. The adsorbate's atoms vibrate harmonically on a rigid slab, with imaginary modes and those under 50 cm⁻¹ raised to that, which understates the entropy of what is loosely bound.", "°C": [200, 300, 400], "forward": {"rev-vdW-DF2_zero_point_change_to_the_top_eV": -0.11, "rev-vdW-DF2_prefactor_over_the_top_at_300_°C_per_s": "8.9e+12", "log10_rate_constant_per_s": {"rev-vdW-DF2": [-3.8, -0.8, 1.3], "r²SCAN+rVV10": [-5.0, -1.8, 0.5], "optB88-vdW": [-3.3, -0.4, 1.7], "RPBE": [-4.4, -1.3, 0.9], "range": [1.7, 1.4, 1.2], "range_without_RPBE": [1.7, 1.4, 1.2]}}, "backward": {"rev-vdW-DF2_zero_point_change_to_the_top_eV": 0.01, "rev-vdW-DF2_prefactor_over_the_top_at_300_°C_per_s": "5.4e+12", "log10_rate_constant_per_s": {"rev-vdW-DF2": [0.9, 3.0, 4.5], "r²SCAN+rVV10": [-0.7, 1.7, 3.3], "optB88-vdW": [1.0, 3.1, 4.5], "RPBE": [0.7, 2.8, 4.3], "range": [1.7, 1.4, 1.2], "range_without_RPBE": [1.7, 1.4, 1.2]}}}, "in_rev-vdW-DF2": {"apart": {"CHCHCHC*": "C to 2 Si and 2 Ti; C to 1 Ti (×2); C to 1 Si and 2 Ti", "CH*": "C to 1 Si and 2 Ti", "CHCHC*": "C to 1 Si and 2 Ti (×2); C to 1 Ti"}, "along_the_path": {"before": {"eV_against_the_top_on_the_structures_mesh": -0.89, "parting_C4–C6_Å": 1.43, "bonded": "C to 1 Si and 2 Ti; C to 1 Ti; C to 1 Si and 1 Ti"}, "top": {"eV_against_the_top_on_the_structures_mesh": 0.0, "parting_C4–C6_Å": 2.14, "bonded": "C to 1 Si and 2 Ti (×2); C to 1 Ti; C to 2 Ti"}, "after": {"eV_against_the_top_on_the_structures_mesh": -0.21, "parting_C4–C6_Å": 2.78, "bonded": "C to 1 Si and 2 Ti (×2); C to 1 Ti; C to 2 Ti"}}, "at_the_top": {"bonds_to_the_slab_Å": {"C1–Si(s)": [1.93], "C1–Ti(s)": [2.03, 2.25], "C2–Ti(s)": [2.31], "C4–Ti(s)": [2.26, 2.4], "C6–Si(s)": [1.84], "C6–Ti(s)": [2.16, 2.23]}, "own_bonds_Å": {"C1–C2": 1.43, "C2–H3": 1.1, "C2–C4": 1.42, "C4–H5": 1.1, "C6–H7": 1.1}, "bader_charge_e": -3.04, "bader_charges_e": {"C1": -1.25, "C2": -0.14, "H3": 0.04, "C4": -0.42, "H5": 0.03, "C6": -1.35, "H7": 0.05}, "work_function_eV": {"clean": 4.59, "with_it": 4.3}, "d_band_centre_of_the_bonded_atoms_when_clean_eV": 1.05, "largest_move_of_a_slab_atom_Å": 0.4, "wavenumbers_cm-1": "347i 228 255 329 377 390 443 481 577 647 668 795 802 951 1047 1156 1178 1303 2989 3004 3020", "structure_Å": "C1 0.00 0.00 0.54; C2 -0.45 -0.92 1.53; H3 -0.02 -0.88 2.54; C4 -1.42 -1.91 1.22; H5 -1.67 -2.60 2.03; C6 -3.42 -1.22 0.87; H7 -3.67 -1.36 1.93; Si(s) -1.09 -0.23 -1.04; Ti(s) 1.27 0.94 -0.73; Ti(s) 0.47 -2.05 -0.26; Ti(s) -2.50 -2.36 -0.72; Ti(s) -5.28 -1.06 -0.35; Si(s) -3.19 0.44 0.10"}}, "run_times": ["a search for a fragment's poses with the learned potential PET-MAD (71 atoms): 207 s on 16 vCPUs (AMD EPYC).", "a search for a step's saddles with the learned potential PET-MAD (71 atoms): 1,048 s on 16 vCPUs (Intel Xeon).", "rev-vdW-DF2 search for a saddle and its ends in our DFT code, with the learned potential PET-MAD choosing the steps, 2 runs (71 atoms): 242 to 767 s each on 16 vCPUs (AMD EPYC).", "rev-vdW-DF2 relaxation of a slab in our DFT code (64 atoms): 52 s on 16 vCPUs (Intel Xeon).", "rev-vdW-DF2 single point on a slab in our DFT code, with a search for lower electronic states, 3 runs (64 to 71 atoms): 60 to 318 s each on 16 vCPUs (AMD EPYC, Intel Xeon).", "r²SCAN+rVV10 single point on a slab in our DFT code, with a search for lower electronic states, 2 runs (64 to 71 atoms): 180 to 346 s each on 16 vCPUs (Intel Xeon).", "optB88-vdW single point on a slab in our DFT code, with a search for lower electronic states, 2 runs (64 to 71 atoms): 42 to 72 s each on 16 vCPUs (Intel Xeon).", "RPBE single point on a slab in our DFT code, with a search for lower electronic states, 2 runs (64 to 71 atoms): 32 to 59 s each on 16 vCPUs (Intel Xeon).", "searches for saddles and their ends with a learned potential, and not DFT (71 atoms): 14 s on one shared H100.", "rev-vdW-DF2 force constants of an adsorbate by finite differences in our DFT code, 2 runs (71 atoms): 340 to 369 s each on 16 vCPUs (Intel Xeon)."]}